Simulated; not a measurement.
{"formula": "GaP", "space_group": "F-43m", "property": "orbital make-up of the electronic states", "method": {"name": "r²SCAN, with Löwdin's projections of the states", "program": "our DFT code", "known_error": "In our tests on 61 crystals, our DFT code and VASP agreed within 0.05 eV on a centre and 1 point on a share nine times in ten, but another choice of orbitals often changes a share by 10 to 60% of itself, and typically moves a centre by 0.1 eV, or by 0.3 for an early metal's d and 0.7 for a metal's p."}, "notes": ["Our DFT code projects the states on free atoms' orbitals, made orthogonal by Löwdin's method, and our own script averages over energy, so counts and shares are approximate.", "A shell's centre is the mean energy of the middle 80% of its filled states, over all its element's atoms, and its marks are the means around their 10% and 90% points. Its count includes its share of the bonds, so a formally empty shell has one too.", "Energies are from the valence-band top, and states are counted down to −17 eV. A shell may have gaps between its marks, so its centre is a mean and needn't be a level. Weight in a distant band can pull a mark far out, and the centre too.", "The shares of the highest filled and the lowest empty state are means over any states that are degenerate with them. Those within 0.3 eV can differ, since a flatter band nearby can outweigh that state.", "The rest of the states lies in shells that aren't named, such as most elements' outer s, or in no orbital, as between the atoms.", "The remaining notes are on the crystal's structure and ground state.", "The gap in r²SCAN is typically 20 to 30% too narrow, by our tests."], "values": {"filled_shells": {"Ga 4s": {"electrons_per_atom": 1.0, "centre_eV": -7.2, "lower_mark_eV": -11.7, "upper_mark_eV": -3.6}, "Ga 4p": {"electrons_per_atom": 1.9, "centre_eV": null, "lower_mark_eV": null, "upper_mark_eV": -1.4}, "P 3p": {"electrons_per_atom": 3.7, "centre_eV": -3.08, "lower_mark_eV": -6.5, "upper_mark_eV": -1.1}}, "shares_within_0.3_eV_of_the_valence_band_top_percent": {"P 3p": 84, "Ga 4p": 14, "the rest": 2}, "shares_within_0.3_eV_of_the_conduction_band_bottom_percent": {"Ga 4p": 44, "Ga 4s": 15, "P 3p": 13, "the rest": 27}, "shares_of_the_highest_filled_state_percent": {"P 3p": 87, "Ga 4p": 10, "the rest": 2}, "shares_of_the_lowest_empty_state_percent": {"Ga 4p": 44, "Ga 4s": 17, "P 3p": 13, "the rest": 26}}, "structure": {"cell": {"a": 5.451}, "sites": [["Ga", "4a", 0, 0, 0], ["P", "4c", 0.25, 0.25, 0.25]], "relaxed_in": "r²SCAN", "starting_structure": "a measured one from the Crystallography Open Database"}, "ground_state": {"method": "r²SCAN", "program": "our DFT code", "energy_above_hull_meV_per_atom": 0, "magnetic_order": "none"}, "notes_on_the_results": {"notes": ["Part of Ga 4p lies far down, among the s bands, which pull its lower mark down to −11.1 eV, and can pull its centre too, which comes out at −4.67 eV, so neither is given as a value."]}, "run_times": {"this_property": ["Our DFT code, r²SCAN single point with density of states (2 atoms, 8×8×8 k-mesh, 18×18×18 k-mesh for the density of states): 3 s on 4 vCPUs (AMD EPYC)."]}}